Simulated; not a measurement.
{"formula": "PuSnOSe2", "space_group": "P4/nmm", "property": "magnetic ground state among collinear orders", "method": {"name": "r²SCAN+rVV10", "program": "dft", "known_error": "On compounds of Ce, Yb and the actinides in our tests, it told rightly whether a magnet has a net moment or is an antiferromagnet in 29 of 41, and gave moments to 30 of 43 that have no magnetic order."}, "notes": ["The moments are spins alone, and a site's is that within a sphere whose radius is about 0.4 of its atom's shortest bond.", "A label such as Se2 counts that element's sites, in the structure's order.", "The values with spin–orbit coupling rest on a further run, with no atom moved and the spins started along c. All the others leave it out. A small change in an actinide's spin doesn't show that the coupling matters little.", "The polarisation is averaged over about 0.1 eV.", "One compound that might be among its lowest competing phases, Pu₃O₃Se₂ (structure by analogy, space group Pnma, with 32 atoms in its primitive cell), went uncalculated, so the energy above the hull may be too low.", "A partly filled 5f shell has several states in r²SCAN, and a calculation can end in one that is up to 0.1 eV per atom above the lowest, with another gap and another ranking of the magnetic orders.", "The moments on plutonium are the spins alone, without the orbital moment, which opposes the spin and is usually as large or larger. The real moments on plutonium, and their order, may be quite different, or they may vanish. With five 5f electrons plutonium's real moment is about 1 μB at most, and with six it is zero, so a larger spin here doesn't mean a larger real moment.", "r²SCAN puts the filled 5f levels of plutonium too high and the empty ones too low, which can close a gap, and then makes its magnetic order and spin polarisation unreliable.", "r²SCAN+rVV10 can give a metal moments that are too large, or that the real one lacks, and can choose the wrong order."], "caution": "Some of these results are doubtful; see the notes after them.", "values": {"magnetic_order": "ferromagnetic", "kind_of_order_is_decided_in_this_method": false, "net_moment_μB_per_formula_unit": 4.52, "magnetisation_T": 0.48, "site_moments_μB": {"Pu": 4.1, "O": -0.05, "Se2": -0.07}, "spin_polarisation_at_fermi_level_percent": 63, "with_spin_orbit": {"sizes_of_spin_moments_μB": {"Pu": 3.93}, "net_spin_moment_μB_per_formula_unit": 4.39}, "without_it_on_the_same_k_points": {"sizes_of_spin_moments_μB": {"Pu": 4.1}, "net_spin_moment_μB_per_formula_unit": 4.55}, "list_of_orders_from_another_structure_or_filling": [{"order": "spins opposed in 1/4 of the Pu–Pu pairs at 3.72 Å, half at 3.96 Å and 3/4 at 12.07 Å", "energy_meV_per_magnetic_atom": -196}, {"order": "spins opposed in half of the Pu–Pu pairs at 3.72 Å, half at 3.96 Å and half at 12.07 Å", "energy_meV_per_magnetic_atom": -182}, {"order": "spins opposed in half of the Pu–Pu pairs at 3.72 Å, all at 3.96 Å and half at 12.07 Å", "energy_meV_per_magnetic_atom": -38}, {"order": "parallel spins", "energy_meV_per_magnetic_atom": 0}, {"order": "spins opposed in all of the Pu–Pu pairs at 3.72 Å, none at 3.96 Å and all at 12.07 Å", "energy_meV_per_magnetic_atom": 24}]}, "structure": {"origin_choice": 2, "cell": {"a": 3.962, "c": 13.986}, "sites": [["Pu", "2c", 0.25, 0.25, 0.0877], ["Sn", "2c", 0.25, 0.25, 0.6219], ["O", "2a", 0.75, 0.25, 0], ["Se", "2c", 0.25, 0.25, 0.3913], ["Se", "2c", 0.25, 0.25, 0.8149]], "relaxed_in": "r²SCAN+rVV10", "starting_structure": "a calculated one from the Alexandria database"}, "ground_state": {"method": "r²SCAN+rVV10", "program": "dft", "energy_above_hull_meV_per_atom": 0}, "notes_on_the_results": {"notes": ["By their coarse meshes of k-points, the list's energies can be several meV off.", "The magnetic order is undecided, since an order that lay near or below parallel spins in rougher runs has no final run on this structure. The values are for the lowest that has one.", "This is the lowest state found from 11 collinear starts. The list's distances and energies, per Pu, are from rougher runs with fewer k-points, on the structure to which parallel spins first relaxed. With the two compared states relaxed and with the full k-points, the best other state lies 9.3 meV per Pu higher. The list leaves out further states, from +0.7 up.", "Parallel spins gain 208 meV per Pu on leaving the crystal's symmetry, under which the electrons share a degenerate level's orbitals equally. That comes from filling some of those orbitals rather than others, together with the distortion, and mostly from the filling if the atoms hardly move.", "Spin–orbit coupling, which the search of orders leaves out, splits an f shell's levels by itself, so the real crystal may gain nothing by distorting.", "A distortion to a lower symmetry shifts atoms by up to 0.01 Å, which is averaged out in the structure that is given.", "Another order, which lay 38 meV per Pu below parallel spins in the rougher runs, has no final run on this state's structure. So their lead may be smaller.", "The list is from before parallel spins gained 208 meV per Pu, so its differences hold much of that gain, and aren't couplings of the spins."]}}